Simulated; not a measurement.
{"formula": "SrEuF4", "space_group": "P4/mmm", "property": "magnetocrystalline anisotropy and orbital moments", "method": {"name": "r²SCAN with spin–orbit coupling, by second variation with a local stand-in for r²SCAN's exchange–correlation kernel in the spins' response", "program": "dft", "known_error": "On insulators of Gd and Eu in our tests, the results that passed our checks missed the measured anisotropy by up to 0.4 meV for each such atom."}, "notes": ["These values belong to the calculated collinear order, which may well not be the real one, and another order would have others.", "The finest k-mesh has 1,960 points, with 65 empty bands and a smearing of 0.05 eV.", "The remaining notes are on the crystal's structure and ground state.", "r²SCAN can make the volume of a compound of divalent Eu 5% too small.", "r²SCAN puts europium's filled 4f states too high, so the real gap may be much wider than r²SCAN's.", "r²SCAN can choose the wrong magnetic order, or give one to a crystal that really has none."], "caution": "Some of these results are doubtful; see the notes after them.", "structure": {"cell": {"a": 4.1, "c": 5.802}, "sites": [["Sr", "1a", 0, 0, 0], ["Eu", "1d", 0.5, 0.5, 0.5], ["F", "4i", 0, 0.5, 0.249]], "relaxed_in": "r²SCAN", "starting_structure": "a calculated one, made by putting other elements into a structure from the Materials Project or the Crystallography Open Database and relaxing it with the learned potential PET-OMat"}, "values": {"anisotropy_constant_MJ_per_m3": null}, "ground_state": {"method": "r²SCAN", "program": "dft", "energy_above_hull_meV_per_atom": 1, "magnetic_order": "ferromagnetic", "kind_of_order_is_decided_in_this_method": false}, "notes_on_the_results": {"notes": ["None of the figures below is given as a value, since it is an oxide, a chalcogenide or a halide of Eu with under 0.5 eV of gap in r²SCAN, which is often false, as semilocal functionals put Eu's filled f levels too high, and then spoils the anisotropy.", "Spin–orbit coupling is added to the collinear state by second variation. In r²SCAN the spin moments within atomic spheres are Eu 6.79 μB. The net spin moment gives μ₀M = 0.84 T. Without spin–orbit coupling, and on a rough k-mesh, the gap is about 0.3 eV.", "The spins come out lying in the plane at right angles to c. Along c they cost 0.060 meV per magnetic atom more, so K = −0.099 MJ/m³, to within about 0.015 from the k-points and their smearing.", "Orbital moments within atomic spheres, in second variation, with the spins along c and then along a, and positive where parallel to the atom's spin: Eu −0.011 and −0.011 μB.", "Nor is the anisotropy settled, since in the self-consistent runs with spin–orbit coupling it has next to no gap.", "The remaining notes are on the crystal's structure and ground state.", "The magnetic order is undecided, since the lowest states are too close to rank with confidence.", "The gap depends on the order: in r²SCAN and on the same k-points, another state, with opposed spins and no net moment, has a gap that is 0.12 eV wider."]}, "run_times": {"this_property": ["r²SCAN single point with force-theorem magnetic anisotropy, 2 runs (6 atoms, 245 k-points, spin-polarised): 32 s and 2.3 min (1,960-point k-mesh for the non-self-consistent bands) on 4 vCPUs (Intel Xeon).", "pymatgen, Ewald sums of magnetic dipoles: 1 s on 4 vCPUs (AMD EPYC).", "r²SCAN+SOC single point, 2 runs (6 atoms, 1,960 k-points): 97 s to 3.4 min each on 16 vCPUs (Intel Xeon).", "Together these used 92 vCPU-minutes."]}}